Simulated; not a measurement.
{"formula": "V3Mo3Fe", "space_group": "P2_1/m", "property": "relaxed structure and formation energy", "method": {"name": "r²SCAN", "program": "dft", "known_error": "On magnetic metals in our tests, it missed measured formation enthalpies by 0.08 eV per atom and volumes by 2% on average. Its competing phases and elements may have used any of our builds. Put on one zero, their energies agreed within 0.13 meV per atom in nine of ten, but about one magnetic run in fifty ended in another state."}, "notes": ["A learned potential took the relaxation's first steps, and DFT finished it. No distortion of lower symmetry was looked for, except any that an order of spins or orbitals brings, so the crystal may be unstable against one.", "The hull is built from a list of measured and predicted phases of these elements, in the same method. Most of those were relaxed by a learned potential and then loosely by DFT, which in a few left the potential's cell as it was.", "In our tests the cohesive energies of 22 transition metals missed by 0.4 eV per atom on average, and a compound carries its elements' errors in proportion.", "The states at the Fermi level are averaged over about 0.1 eV.", "A label such as V1 counts that element's sites, in the structure's order.", "The formation energy is relative to bcc V, bcc Mo and ferromagnetic bcc Fe.", "Our list of phases has no other structure of this formula, so none was compared.", "r²SCAN puts the magnetic metals Cr, Fe and Co too low in energy beside many of their compounds, so one that has been made can seem unstable, most of all where that element is among its competing phases. In our tests, the formation energies of CoSb, Co₂P, Zr₂Co, HfCo₂, FeGe, FeSi and Cr₃Si lay about 0.1 to 0.2 eV per atom above measured ones, but those of Pt's alloys with Cr or Fe (CrPt₃, FePt, FePt₃ and Fe₃Pt) lay about as far below.", "r²SCAN can give a metal moments that are too large, or that the real one lacks, and can choose the wrong order."], "structure": {"cell": {"a": 6.632, "b": 4.296, "c": 7.454, "beta": 112.02}, "sites": [["V", "2e", 0.0726, 0.25, 0.105], ["V", "2e", 0.6438, 0.25, 0.9668], ["V", "2e", 0.9275, 0.25, 0.3888], ["Mo", "2e", 0.3505, 0.25, 0.5356], ["Mo", "2e", 0.502, 0.25, 0.2412], ["Mo", "2e", 0.7937, 0.25, 0.6836], ["Fe", "2e", 0.2111, 0.25, 0.8244]], "relaxed_in": "r²SCAN", "before_relaxation": {"source": "a calculated one from the Alexandria database", "space_group": "P2_1/m", "cell": {"a": 6.611, "b": 4.294, "c": 7.452, "beta": 112.01}, "sites": [["V", "2e", 0.0708, 0.25, 0.1028], ["V", "2e", 0.6463, 0.25, 0.969], ["V", "2e", 0.9275, 0.25, 0.3869], ["Mo", "2e", 0.3491, 0.25, 0.5372], ["Mo", "2e", 0.5008, 0.25, 0.2408], ["Mo", "2e", 0.7966, 0.25, 0.6852], ["Fe", "2e", 0.2147, 0.25, 0.8271]]}}, "values": {"formation_energy_eV_per_atom": -0.03, "energy_above_hull_meV_per_atom": 102, "cohesive_energy_eV_per_atom": 5.11, "band_gap_eV": 0.0, "states_at_fermi_level_per_eV_per_atom": 0.82, "unenhanced_sommerfeld_coefficient_mJ_per_K2_per_mol_of_atoms": 1.94, "density_g_per_cm3": 8.37, "volume_Å3_per_atom": 14.06, "magnetic_order": "antiferromagnetic", "kind_of_order_is_decided_in_this_method": true, "net_moment_μB_per_formula_unit": 0.0, "dimensions_of_bonding": 3, "is_polar": false, "nearest_neighbours_Å": {"V–Mo": 2.55, "Mo–Fe": 2.57, "V–Fe": 2.58}, "neighbours": {"V1": "3 Fe (1 at 2.58 and 2 at 3.03 Å), 5 Mo (3 at 2.61 to 2.64 and 2 at 2.99 to 3.04 Å) and 6 V (4 at 2.62 to 2.64 and 2 at 3.03 Å)", "V2": "5 Mo (4 at 2.55 to 2.65 and 1 at 3.07 Å), 3 Fe (2 at 2.62 and 1 at 2.66 Å) and 6 V (1 at 2.64, 1 at 3.00 and 4 at 3.03 Å)", "V3": "7 Mo (3 at 2.60 to 2.66 and 4 at 3.01 to 3.02 Å), 3 Fe (2 at 2.62 and 1 at 3.08 Å) and 4 V (1 at 2.63, 2 at 2.66 and 1 at 3.00 Å)", "Mo1": "5 V (1 at 2.60 and 4 at 3.02 to 3.07 Å), 1 Fe at 2.64 Å and 8 Mo (6 at 2.65 to 2.74 and 2 at 3.10 Å)", "Mo2": "5 V at 2.55 to 2.64 Å, 6 Mo (3 at 2.67 to 2.74 and 3 at 3.10 to 3.14 Å) and 3 Fe (1 at 2.98 and 2 at 3.03 Å)", "Mo3": "1 Fe at 2.57 Å, 7 V (4 at 2.61 to 2.66 and 3 at 2.99 to 3.01 Å) and 6 Mo (3 at 2.65 to 2.73 and 3 at 3.10 to 3.14 Å)", "Fe": "5 Mo (2 at 2.57 to 2.64 and 3 at 2.98 to 3.03 Å) and 9 V (6 at 2.58 to 2.66 and 3 at 3.03 to 3.08 Å)"}, "lowest_mixture_of_other_formulas": [{"formula": "V4Mo5", "space_group": "C2/m", "share_of_atoms": 0.643, "formation_energy_eV_per_atom": -0.135, "structure_is_from": "OQMD"}, {"formula": "VFe2", "space_group": "I4/mmm", "share_of_atoms": 0.214, "formation_energy_eV_per_atom": -0.127, "structure_is_by_analogy": true}, {"formula": "VMo", "space_group": "Pm-3m", "share_of_atoms": 0.143, "formation_energy_eV_per_atom": -0.13, "structure_is_from": "OQMD"}], "energy_above_that_mixture_meV_per_atom": 102}, "run_times": {"relaxation_and_ground_state": ["The learned potential PET-OMat, first guess at the structure, which DFT may not use (14 atoms): 13 s on 4 vCPUs (AMD EPYC).", "r²SCAN single point (14 atoms, 48 k-points, spin-polarised): 83 s on 4 vCPUs (Intel Xeon).", "r²SCAN single point, 4 runs (14 atoms, spin-polarised, light settings): from 28 s to 8.7 min (both of those: 240 k-points) on 16 vCPUs, summing to 15 min.", "r²SCAN relaxation, 2 runs (spin-polarised, 7 steps): 35 s (14 atoms, 200 k-points) and 43 s (28 atoms, 100 k-points) on 16 vCPUs (AMD EPYC).", "r²SCAN single point, 23 runs: from 10 s (14 atoms, 240 k-points, spin-polarised, light settings) to 2.1 min (28 atoms, 120 k-points, spin-polarised, light settings) on 16 vCPUs, summing to 15 min.", "r²SCAN single point with band energies (28 atoms, 252 k-points, bands at 182 k-points, spin-polarised): 1.9 min on 16 vCPUs (AMD EPYC).", "Together these used 8.8 vCPU-hours."]}}